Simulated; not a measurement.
{"formula": "Ca3GaSb3", "space_group": "Cmce", "property": "Mössbauer parameters", "of": {"nucleus": "121Sb"}, "method": {"name": "r²SCAN+rVV10", "program": "dft", "known_error": "In our tests its isomer shifts missed 16 measured ones by 0.5 mm/s on average, and its quadrupole couplings missed 83 measured ones of various elements, three of them Sb's, by 10% in the median."}, "notes": ["The parameters are for atoms at rest. Velocities are for the γ ray of 37.13 keV. The coupling is eQVzz, for the ground level's tabulated quadrupole moment Q of −543 mb (Stone, IAEA, INDC(NDS)-0833, 2021). A site's number counts its element's sites in the structure's order.", "The isomer shift is against InSb, from the density at the nucleus by a straight line that is fitted to the measured shifts of 16 sites. In our tests that line put InSb itself at +0.47 mm/s, and not at zero. How well it ranks similar crystals hasn't been tested.", "Spin–orbit coupling is left out, which can move the gradients at and beside Sb. In our tests it moved some heavy elements' by next to nothing, and Bi's in Bi₂Se₃ by over half.", "The remaining notes are on the crystal's structure and ground state.", "The ground state's band edges weren't searched for again with spin–orbit coupling, so its gap with that may be too wide. The ground state's two gaps alone don't show whether spin–orbit coupling has inverted the bands."], "caution": "The crystal's structure or ground state is in some doubt; see the notes after the results.", "structure": {"cell": {"a": 19.728, "b": 6.582, "c": 12.894}, "sites": [["Ca", "8f", 0, 0.1981, 0.1411], ["Ca", "16g", 0.1768, 0.2056, 0.8733], ["Ga", "8d", 0.4111, 0, 0], ["Sb", "8f", 0, 0.2179, 0.3859], ["Sb", "16g", 0.1626, 0.2263, 0.6274]], "relaxed_in": "r²SCAN+rVV10", "starting_structure": "a calculated one from the Alexandria database"}, "values": {"sites": {"Sb1": {"isomer_shift_mm_per_s": 0.83, "quadrupole_coupling_mm_per_s": 10.47, "Vzz_1e21_V_per_m2": -23.9, "asymmetry": 0.59, "Vzz_axis": "at 89° to its shortest bond (to Ga)"}, "Sb2": {"isomer_shift_mm_per_s": 1.12, "quadrupole_coupling_mm_per_s": -10.39, "Vzz_1e21_V_per_m2": 23.7, "asymmetry": 0.18, "Vzz_axis": "towards a neighbouring Ga"}}, "mean_isomer_shift_mm_per_s": 1.03}, "ground_state": {"method": "r²SCAN+rVV10", "program": "dft", "energy_above_hull_meV_per_atom": 16, "magnetic_order": "none"}, "notes_on_the_results": {"notes": ["By Löwdin's projections, Sb1's valence shell holds 1.53 s and 3.87 p electrons, of which the p orbital along the axis of Vzz holds 1.51 electrons, and the two across it 1.18 each on average; Sb2's valence shell holds 1.55 s and 4.07 p electrons, of which the p orbital along the axis of Vzz holds 1.13 electrons, and the two across it 1.47 each on average. These counts move charge from anions to cations, so they compare only between sites with like neighbours, and to about 0.03 electron. In our tests such counts followed large changes of a gradient, but not always those of about 10%. In a few test crystals an s electron was worth about −19 mm/s of shift, and a p electron +1.", "The remaining notes are on the crystal's structure and ground state.", "Another structure of this formula, one built by analogy with a form of Ca₃AlSb₃, in space group Pnma, lies 14 meV per atom below the crystal.", "In r²SCAN+rVV10, a gap as narrow as this crystal's is often half the real one, or less."]}, "run_times": {"this_property": ["r²SCAN+rVV10 single point with electric field gradients (28 atoms, 48 k-points): 31 s on 16 vCPUs (Intel Xeon).", "r²SCAN+rVV10 single point (28 atoms, 48 k-points): 24 s on 16 vCPUs (AMD EPYC).", "Together these used 15 vCPU-minutes."]}}